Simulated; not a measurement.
{"formula": "SnO2", "space_group": "Pbcn", "property": "surface energy and band edges", "of": {"face": "(0 2 3)", "termination": "SnO2, with SnO2 at 1.49 Å beneath it as cut"}, "method": {"name": "r²SCAN on a slab, with HSE06 for the band edges that are marked so", "program": "dft", "known_error": "In our tests on ten faces, ionisation energies were on average 0.4 eV off in HSE06 and 0.8 in r²SCAN, and up to 1.1 and 1.7 too low (MgO), and seven faces' affinities 0.3 and 0.4 eV off on average, and up to 0.9 and 1.2; the surface energy is untested."}, "notes": ["The band edges are the crystal's own, and leave out the face's states in the gap.", "The cut breaks 16.8 Sn–O (2.04 to 2.11 Å) bonds per nm², for the two new faces together.", "The slab is bare and stoichiometric. A learned potential (PET-OMat) chose its cut and starting positions, from which r²SCAN relaxed it, with its middle held. A reconstruction may have been missed.", "The values leave out spin–orbit coupling.", "The remaining notes are on the crystal's structure and ground state.", "The gap of an oxide of Zn, Cd, In or tetravalent Sn in r²SCAN is often half the real one."], "caution": "Some of these results are doubtful; see the notes after them.", "values": {"surface_energy_J_per_m2": 1.82, "ionisation_energy_eV": 7.59, "electron_affinity_eV": 5.52, "ionisation_energy_hse06_eV": 8.43, "electron_affinity_hse06_eV": 5.29, "gap_at_face_eV": 1.83, "filled_surface_states_above_valence_top_eV": 0.24, "tensile_surface_stress_averaged_over_directions_N_per_m": 0.8, "outer_atoms_move_out_from_slab_middle_A": {"Sn": -0.24, "O": {"least": 0.1, "greatest": 0.24}}}, "measured": ["Measured on SnO2 (P42/mnm): electron affinity 4.8 eV.", "Measured on SnO2 (P42/mnm): ionisation energy 7.9 eV (valence band maximum relative to vacuum).", "Measured on SnO2 (rutile, P42/mnm): ionisation energy 8.5 eV.", "Measured on SnO2 (P42/mnm): ionisation energy 8.6 eV."], "structure": {"cell": {"a": 4.731, "b": 5.745, "c": 5.239}, "sites": [["Sn", "4c", 0, 0.1651, 0.25], ["O", "8d", 0.2298, 0.1077, 0.5789]], "relaxed_in": "r²SCAN", "starting_structure": "a calculated one from the Open Quantum Materials Database", "slab": {"atoms": 132, "thickness_A": 16.4, "surface_cell": {"a": 4.73, "b": 20.17, "gamma": 90.0}}}, "ground_state": {"method": "r²SCAN", "program": "dft", "energy_above_hull_meV_per_atom": 17, "magnetic_order": "none"}, "notes_on_the_results": {"notes": ["The surface stress isn't converged with thickness: a thinner slab gives 0.6 N/m.", "Another cut of this face gives 1.89 J/m².", "The remaining notes are on the crystal's structure and ground state.", "The crystal lies 17 meV per atom above another structure of this formula, one from the Materials Project in space group P4_2/mnm."]}, "run_times": {"this_property": ["The learned potential PET-OMat, first guess at the structure, which DFT may not use (12 atoms): 10 s on 4 vCPUs (Intel Xeon).", "The learned potential PET-OMat, screening and relaxations of candidate slabs, 3 runs (at most 128 atoms): from 39 s (1 face) to 4.9 min (13 faces) on 16 vCPUs, summing to 7.6 min.", "r²SCAN relaxation in a fixed cell (36 atoms, 12 k-points, cell with vacuum, 5 steps): 34 s on 4 vCPUs (AMD EPYC 9R45).", "r²SCAN relaxation in a fixed cell, 7 runs (cell with vacuum): from 7 s (24 atoms, 16 k-points, 5 steps) to 63 s (132 atoms, 4 k-points, 5 steps) on 16 vCPUs (AMD EPYC), summing to 3.8 min.", "r²SCAN single point, 7 runs: from 7 s (12 atoms, 85 k-points) to 53 s (36 atoms, 12 k-points, cell with vacuum) on 4 vCPUs, summing to 2.1 min.", "r²SCAN single point, 8 runs (cell with vacuum): from 13 s (36 atoms, 20 k-points) to 2.9 min (132 atoms, 5 k-points) on 16 vCPUs, summing to 5.7 min.", "r²SCAN single point with band energies, 4 runs (cell with vacuum): from 26 s (36 atoms, 20 k-points, bands at 38 k-points) to 2.8 min (132 atoms, 5 k-points, bands at 13 k-points) on 16 vCPUs (AMD EPYC), summing to 5.1 min.", "r²SCAN single point with band energies, 2 runs (12 atoms, bands at 1 k-point): 6 s (64 k-points) and 6 s (54 k-points) on 4 vCPUs (AMD EPYC).", "HSE06 single point with band energies (12 atoms, 64 k-points, bands at 2 k-points): 26 s on 16 vCPUs (Intel Xeon).", "HSE06 single point, 2 runs (cell with vacuum): 56 s (24 atoms, 9 k-points) and 3.0 min (36 atoms, 6 k-points) on 16 vCPUs (AMD EPYC).", "HSE06 single point, 2 runs (84 atoms, 3 k-points, cell with vacuum): 11 to 17 min each on 32 vCPUs (AMD EPYC).", "Together these used 22 vCPU-hours.", "These runs were for 4 cuts of its faces together."]}}